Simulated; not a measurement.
{"formula": "Ti5VPd4", "space_group": "P4/mmm", "property": "a calculation that gave no result", "of": {"calculation": "magnetocrystalline anisotropy", "settings": {"functional": "r2SCAN", "self-consistent": false}}, "method": {"name": "magnetocrystalline anisotropy, for the crystal as relaxed in r²SCAN", "program": "dft"}, "notes": ["The remaining notes are on the crystal's structure and ground state.", "r²SCAN can give a metal moments that are too large, or that the real one lacks, and can choose the wrong order."], "caution": "The crystal's structure or ground state is in some doubt; see the notes after the results.", "structure": {"cell": {"a": 2.903, "c": 18.301}, "sites": [["Ti", "1a", 0, 0, 0], ["Ti", "2g", 0, 0, 0.2048], ["Ti", "2g", 0, 0, 0.4074], ["V", "1d", 0.5, 0.5, 0.5], ["Pd", "2h", 0.5, 0.5, 0.1013], ["Pd", "2h", 0.5, 0.5, 0.3086]], "relaxed_in": "r²SCAN", "starting_structure": "a calculated one from the Alexandria database"}, "ground_state": {"method": "r²SCAN", "program": "dft", "energy_above_hull_meV_per_atom": 39, "magnetic_order": "ferrimagnetic", "kind_of_order_is_decided_in_this_method": false}, "notes_on_the_results": {"notes": ["The anisotropy is not settled, since the spins' response to spin–orbit coupling could not be solved.", "The remaining notes are on the crystal's structure and ground state.", "The magnetic order is undecided, since the lowest states are too close to rank with confidence."]}, "run_times": {"this_calculation": ["r²SCAN single point with force-theorem magnetic anisotropy, stopped by an error (10 atoms, 242 k-points, spin-polarised): 49 s on 16 vCPUs (AMD EPYC)."]}}